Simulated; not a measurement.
{"formula": "La2Zn5Al3", "space_group": "Ibam", "property": "electric field gradients and quadrupole couplings", "method": {"name": "r²SCAN", "program": "dft", "known_error": "In our tests on 74 crystals, 83 quadrupole couplings of various elements lay typically 10% from the measured ones, and within 25% four times in five, though small ones can be far off."}, "notes": ["The gradients are for atoms at rest. Vzz is the tensor's principal value of largest size. A coupling is the size of eQVzz/h, for the isotope's tabulated quadrupole moment Q (Stone, IAEA, INDC(NDS)-0833, 2021). A site's number counts its element's sites in the structure's order."], "caution": "Some of these results are doubtful; see the notes after them.", "structure": {"cell": {"a": 10.59, "b": 12.24, "c": 6.114}, "sites": [["La", "8j", 0.2443, 0.1249, 0], ["Zn", "4a", 0, 0, 0.25], ["Zn", "8g", 0, 0.2605, 0.25], ["Zn", "8j", 0.1365, 0.3762, 0], ["Al", "4b", 0.5, 0, 0.25], ["Al", "8j", 0.126, 0.8705, 0]], "relaxed_in": "r²SCAN", "starting_structure": "a calculated one from the Alexandria database"}, "values": {"sites": {"La": {"Vzz_1e21_V_per_m2": 5.7, "asymmetry": 0.04, "isotope": "139La", "quadrupole_coupling_size_MHz": 28.4, "highest_NQR_line_MHz": 6.09}, "Zn1": {"Vzz_1e21_V_per_m2": -4.04, "asymmetry": 0.04, "isotope": "67Zn", "quadrupole_coupling_size_MHz": 11.9, "highest_NQR_line_MHz": 3.58}, "Zn2": {"Vzz_1e21_V_per_m2": -3.28, "asymmetry": 0.03, "isotope": "67Zn", "quadrupole_coupling_size_MHz": 9.66, "highest_NQR_line_MHz": 2.9}, "Zn3": {"Vzz_1e21_V_per_m2": 0.51, "asymmetry": 0.61, "isotope": "67Zn", "quadrupole_coupling_size_MHz": 1.5, "highest_NQR_line_MHz": 0.422}, "Al1": {"Vzz_1e21_V_per_m2": -1.76, "asymmetry": 0.18, "Vzz_axis": "along a", "isotope": "27Al", "quadrupole_coupling_size_MHz": 6.25, "highest_NQR_line_MHz": 1.86}, "Al2": {"Vzz_1e21_V_per_m2": 0.42, "asymmetry": 0.11, "Vzz_axis": "along a (towards a neighbouring Zn)", "isotope": "27Al", "quadrupole_coupling_size_MHz": 1.5, "highest_NQR_line_MHz": 0.448}}}, "ground_state": {"method": "r²SCAN", "program": "dft", "energy_above_hull_meV_per_atom": 17, "magnetic_order": "none"}, "notes_on_the_results": {"notes": ["By Löwdin's projections, Al1's p orbital along the axis of Vzz holds 1.05 electrons, and the two across it 0.93 each on average; Al2's p orbital along the axis of Vzz holds 1.00 electrons, and the two across it 1.01 each on average. These counts move charge from anions to cations, so they compare only between sites with like neighbours, and to about 0.03 electron. In our tests an imbalance of under 0.2 electron followed the gradient poorly.", "At La, Zn1, Zn2 and Zn3, a coarser mesh of k-points may change the gradient by up to a quarter, or by 0.04 × 10²¹ V/m² where it is small."]}, "run_times": {"this_property": ["r²SCAN single point with electric field gradients, 2 runs (20 atoms): 19 s (256 k-points) and 24 s (540 k-points) on 16 vCPUs (AMD EPYC).", "r²SCAN single point (20 atoms, 256 k-points): 47 s on 16 vCPUs (AMD EPYC).", "Together these used 24 vCPU-minutes."]}}